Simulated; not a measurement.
{"formula": "Cu2OF2", "space_group": "Ibam", "property": "lattice thermal conductivity", "of": {"temperature_K": 300}, "method": {"name": "harmonic phonons by finite displacements in r²SCAN", "program": "Our DFT code for the forces and phonopy 4.13 for the interpolation, with our own scripts for the force constants and sums", "known_error": "In our tests of r²SCAN, 11 of 136 crystals with a measured structure had an imaginary mode, and in 7 crystals whose lowest mode was at 20i to 73i cm⁻¹, VASP's lay within 9 cm⁻¹ of it."}, "notes": ["The electrons are smeared by 0.15 eV, which weakens any anomaly that comes from the Fermi surface.", "The k-points can move a metal's low modes far: in our tests a denser mesh raised one by half in one metal, and made a large imaginary one real in another.", "The spectrum is that of this magnetic state, and weak moments that the real metal lacks could hide an instability.", "The remaining notes are on the crystal's structure and ground state.", "Without a U, r²SCAN can turn an insulating oxide or halide with moments into a metal.", "r²SCAN can give a metal moments that are too large, or that the real one lacks, and can choose the wrong order."], "caution": "Some of these results are doubtful; see the notes after them.", "structure": {"cell": {"a": 5.128, "b": 8.326, "c": 5.154}, "sites": [["Cu", "8j", 0.2205, 0.1042, 0], ["O", "4a", 0, 0, 0.25], ["F", "8j", 0.09, 0.338, 0]], "relaxed_in": "r²SCAN", "starting_structure": "a calculated one from the Open Quantum Materials Database"}, "values": {"conductivity_W_per_m_K": null}, "ground_state": {"method": "r²SCAN", "program": "our DFT code", "energy_above_hull_meV_per_atom": 213, "magnetic_order": "ferromagnetic"}, "notes_on_the_results": {"notes": ["No conductivity was calculated, since the Boltzmann equation needs every phonon to be real.", "The imaginary modes weren't calculated again with more k-points, although too few can make one where the bands are steep.", "There are imaginary modes at 5 of the 5 wavevectors that were calculated. The lowest calculated mode is 177i cm⁻¹ at Γ. It has 62% of its kinetic energy on F and 32% on Cu, and moves the atoms mostly along c. F moves furthest. So in r²SCAN the crystal would distort at 0 K, but that functional can invent such a mode in a magnetic metal. In our test it gave a stable ferromagnet (hcp Co) a mode of about 250i cm⁻¹ in two codes, where PBEsol has a real one at 266 cm⁻¹.", "The remaining notes are on the crystal's structure and ground state.", "The crystal lies 213 meV per atom above another structure of this formula, one from our own calculations in space group C2/c.", "The gap depends on the magnetic order: on the k-points of the final runs in r²SCAN, an order with opposed spins at +6.9 meV per Cu has a gap of about 0.5 eV, where the given order has none."]}, "run_times": {"this_property": ["Our DFT code, r²SCAN single point, 42 runs (spin-polarised): from 11 s (10 atoms, 576 k-points) to 1.7 min (20 atoms, 288 k-points) on 16 vCPUs, summing to 37 min.", "phonopy, phonon spectrum and thermal properties from given force constants (10 atoms): 2 s on 4 vCPUs (AMD EPYC).", "phonopy, phonon density of states from given force constants (10 atoms): 1 s on 4 vCPUs (AMD EPYC).", "Together these used 10 vCPU-hours."]}}